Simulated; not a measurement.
{"formula": "Rh2InSn2", "space_group": "Pmmn", "property": "Bader charges", "method": {"name": "r²SCAN, with Bader's analysis of the density", "program": "our DFT code", "known_error": "In our tests on over 100 crystals, our DFT code's and VASP's mean charges of an element differed by 0.01 e in the median, and by about 0.3 e at most, in perchlorates, where our DFT code's match a calculation with all the electrons."}, "notes": ["Sites are numbered by element in the order of the structure's list, and are given only where an element's atoms differ by 0.05 e or more.", "A Bader charge is not an oxidation state: in a salt it's usually smaller, and in an alloy it also counts how the atoms share the space.", "Our own script averages the atoms' charges, and gives any maximum of the density on a bond between two like atoms of a non-metal or metalloid to those atoms.", "Electrons between the atoms, as in an electride, count as an atom's unless the density has a maximum there.", "The values leave out spin–orbit coupling."], "values": {"mean_charges_e": {"Rh": -0.82, "In": 0.63, "Sn": 0.51}, "charges_of_unlike_sites_e": {"Rh1": -0.7, "Rh2": -0.94, "Sn1": 0.47, "Sn2": 0.54}, "mean_basin_volumes_Å3": {"Rh": 19.4, "In": 17.5, "Sn": 20.4}}, "structure": {"origin_choice": 2, "cell": {"a": 4.417, "b": 4.533, "c": 9.691}, "sites": [["Rh", "2a", 0.25, 0.25, 0.0078], ["Rh", "2a", 0.25, 0.25, 0.3331], ["In", "2b", 0.25, 0.75, 0.176], ["Sn", "2b", 0.25, 0.75, 0.4963], ["Sn", "2b", 0.25, 0.75, 0.8291]], "relaxed_in": "r²SCAN", "starting_structure": "a calculated one from the Alexandria database"}, "ground_state": {"method": "r²SCAN", "program": "our DFT code", "energy_above_hull_meV_per_atom": 44, "magnetic_order": "none"}, "run_times": {"this_property": ["Our DFT code, r²SCAN single point with Bader charges (10 atoms, 486 k-points): 40 s on 4 vCPUs (AMD EPYC)."]}}